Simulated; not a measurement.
{"molecule": "BH2(NiPr2)", "what": "The cross section and rate for the ionisation of (diisopropylamino)borane by electrons, with its polarisability, in the gas", "formula": "C6H16BN", "ligands": {"NiPr2": "diisopropylamido"}, "about": "Each species is calculated as one molecule in vacuum, in its lowest form found. Molecules are chosen to fill series, and some have never been made.", "series": ["The ions of MH2(NiPr2), in the gas", "The ions of B(NiPr2)X2, in the gas", "The ions of BH2X, in the gas"], "method": {"structure": "The lowest form found of the neutral, a singlet, from starts that the learned potential OrbMol-v2 proposed. It was relaxed in ωB97X-D3(BJ), in PySCF.", "cross_section": "The binary-encounter-Bethe (BEB) model of Kim and Rudd (Phys. Rev. A 50, 3954), a formula with no fitted constant, on the binding and kinetic energies of Hartree–Fock orbitals from PySCF 2.15.1. Those are in def2-TZVP. The level with the largest share (99%) of the orbital that ωB97X-D3(BJ)'s ion lacks is moved to ωB97M-V's vertical ionisation energy, as is any that lies above that, and the others keep Hartree–Fock's energies, which are often too deep. The rates depend strongly on those levels, so they're rougher than the peak. It's the total over all the ions that a collision gives, but leaves out excitation followed by autoionisation. Orbitals of like energies are listed together.", "on_G₀W₀'s_levels": "The same sum, on ωB97X-D3(BJ)'s orbitals in that basis, with their binding energies from PySCF's G₀W₀ (density-fitted, by analytic continuation), and with no level moved. Each estimates a band of the photoelectron spectrum, without spin–orbit coupling, though beyond about 20 eV a real band often breaks up into satellites. Levels that DFT puts deeper than 40 eV only keep DFT's energies, and are marked so. A level's make-up is Löwdin's, in the free atoms' orbitals.", "dipole_and_polarisability": "ωB97M-V without its VV10 term, in PySCF, with all electrons in x2c-TZVPPall and diffuse functions. The polarisability is the electronic part alone, from the dipole in small static fields."}, "checks_against_measurements": ["On 13 measured peak cross sections of main-group molecules (etchants, CO2 and halides of Si, Ga, Ge and Sn), BEB on Hartree–Fock's levels is off by a mean of 1.54 Å² (20.6%), and it misses the limits that were set beforehand (20% in values, 50% in their differences, and 85% of those with the right sign). Its mean signed error is -9.8%, and its largest is 3.71 Å². Its differences between related molecules are 38% off, and 10 of the 11 that are clearly not zero have the right sign. On those 13, BEB on G₀W₀'s levels is off by 22.7%, and misses the limits too. On 7 more (alcohols, oxides of nitrogen and C2H2), which are too few to judge, the two are off by 12.5% and 20.6%, or 16.1% and 19.5% with a rough value for SiMe4.", "The rates, and the cross sections away from the peak, aren't checked.", "On 240 measured photoelectron bands up to 20 eV, of 50 small closed-shell molecules with no metal (matched in order), G₀W₀ is off by a mean of 0.24 eV (1.6%) and at most 1.0 eV, which passes the limit of 3% that was set beforehand. On 58 measured first bands of closed shells, many with heavy atoms, G₀W₀ is off by a mean of 0.15 eV (1.3%) and at most 0.5 eV, which passes the limit of 3% that was set beforehand. Radicals' aren't checked.", "On 16 measured polarisabilities (of hydrides, halides, three metallocenes and OsO4), ωB97M-V is off by a mean of 0.31 Å³ (3.6%), which passes the limit of 6% that was set beforehand, as do its trends. It had no case like this one, so this counts as unchecked."], "vertical_ionisation_energy_eV": {"ωB97M-V": 9.13, "PBE0-D3(BJ)": 8.94, "r²SCAN-D4": 8.84, "B2GP-PLYP-D3(BJ)": 9.11, "CCSD(T)": 9.22}, "Hartree–Fock_orbitals_[binding_eV,kinetic_eV,electrons]": [[10.2, 42.2, 2, "moved to the ionisation energy"], [12.0, 28.3, 2], [12.5, 33.4, 2], [12.9, 30.8, 2], [13.1, 34.0, 2], [13.7, 31.0, 2], [14.1, 31.0, 4], [14.5, 27.4, 4], [15.2, 28.1, 2], [15.7, 25.7, 2], [16.1, 28.0, 4], [16.6, 26.2, 2], [17.6, 28.9, 2], [18.6, 31.5, 2], [21.4, 36.9, 2], [22.4, 34.7, 2], [25.4, 34.9, 4], [27.2, 40.2, 2], [28.9, 36.3, 2], [33.1, 45.6, 2], [205.9, 296.6, 2], [305.6, 435.9, 12], [423.1, 601.8, 2]], "BEB_cross_section_Å²": {"10 eV": 0.12, "12 eV": 0.404, "15 eV": 1.76, "20 eV": 6.09, "30 eV": 12.8, "50 eV": 18.7, "70 eV": 20.0, "100 eV": 19.6, "200 eV": 15.5, "500 eV": 9.11, "1000 eV": 5.52}, "its_peak": {"eV": 76, "Å²": 20.0}, "BEB_rate_coefficient_for_Maxwellian_electrons_m³_per_s": {"kT = 2 eV": {"value": 3.2e-16, "with_the_methods'_highest_and_lowest_ionisation_energies": [3.1e-16, 3.6e-16]}, "kT = 3 eV": {"value": 2.9e-15, "with_the_methods'_highest_and_lowest_ionisation_energies": [2.8e-15, 3.1e-15]}, "kT = 5 eV": {"value": 2.1e-14, "with_the_methods'_highest_and_lowest_ionisation_energies": [2.1e-14, 2.2e-14]}, "kT = 10 eV": {"value": 1.3e-13, "with_the_methods'_highest_and_lowest_ionisation_energies": [1.2e-13, 1.3e-13]}}, "on_G₀W₀'s_levels": {"G₀W₀_levels_[binding_eV,kinetic_eV,electrons,make-up]": [[9.4, 42.8, 2, "56% N 2p, 21% C 2p"], [11.3, 27.9, 2, "44% H 1s, 28% B 2p"], [11.8, 33.5, 2, "39% H 1s, 39% C 2p"], [12.2, 33.5, 4, "62% C 2p, 32% H 1s"], [13.0, 32.4, 4, "52% C 2p, 32% H 1s"], [13.4, 30.4, 2, "41% C 2p, 35% H 1s"], [13.8, 28.0, 4, "60% C 2p, 37% H 1s"], [14.3, 28.9, 2, "70% C 2p, 27% H 1s"], [14.7, 26.4, 2, "39% H 1s, 39% C 2p"], [15.0, 28.6, 4, "62% C 2p, 24% H 1s"], [15.4, 27.2, 2, "54% C 2p, 30% H 1s"], [16.3, 30.3, 2, "50% C 2p, 21% H 1s"], [17.0, 32.0, 2, "49% C 2p, 23% H 1s"], [19.2, 37.4, 2, "23% H 1s, 23% N 2p"], [20.1, 35.5, 2, "28% C 2s, 27% H 1s"], [22.5, 35.8, 4, "48% C 2s, 33% H 1s"], [23.7, 41.3, 2, "40% C 2s, 22% H 1s"], [25.1, 37.2, 2, "61% C 2s, 20% H 1s"], [28.2, 46.0, 2, "39% N 2s, 29% C 2s"], [185.5, 296.1, 2, "99% B 1s", "DFT's"], [279.7, 435.5, 12, "99% C 1s", "DFT's"], [392.1, 601.3, 2, "100% N 1s", "DFT's"]], "BEB_cross_section_Å²": {"10 eV": 0.0715, "12 eV": 0.417, "15 eV": 2.39, "20 eV": 7.5, "30 eV": 15.0, "50 eV": 21.1, "70 eV": 22.3, "100 eV": 21.6, "200 eV": 17.0, "500 eV": 9.9, "1000 eV": 5.98}, "its_peak": {"eV": 73, "Å²": 22.3}, "BEB_rate_coefficient_for_Maxwellian_electrons_m³_per_s": {"kT = 2 eV": 3.8e-16, "kT = 3 eV": 3.6e-15, "kT = 5 eV": 2.6e-14, "kT = 10 eV": 1.5e-13}, "agreement": "Its first level, at 9.42 eV, is 3% above ωB97M-V's vertical ionisation energy. Its peak is 11% above that on Hartree–Fock's levels, and its rate at kT = 3 eV is 23% above theirs."}, "in_ωB97M-V": {"dipole_moment_D": 2.01, "mean_polarisability_Å³": 14.7}, "atoms_in_ωB97X-D3(BJ)_Å": "B 0.000 0.000 0.000; H 0.817 0.521 -0.709; H -0.158 0.373 1.131; C -0.992 -0.493 -2.892; C -0.637 -1.563 -1.859; C 0.754 -2.153 -2.096; N -0.775 -1.046 -0.480; C -1.784 -1.704 0.367; C -3.201 -1.517 -0.183; C -1.451 -3.177 0.614; H -2.004 -0.100 -2.715; H -0.954 -0.911 -3.911; H -0.283 0.347 -2.841; H -1.365 -2.381 -1.968; H 0.977 -2.935 -1.354; H 0.820 -2.598 -3.101; H 1.526 -1.373 -2.014; H -1.730 -1.183 1.334; H -3.426 -0.448 -0.317; H -3.336 -2.022 -1.153; H -3.939 -1.942 0.515; H -2.173 -3.618 1.319; H -0.442 -3.280 1.042; H -1.494 -3.771 -0.314", "run_times": ["ωB97X-D3(BJ) relaxations of a neutral species, with its vibrations, and its single points in four functionals and with spin–orbit coupling, and its ions at that structure, its Hartree–Fock orbitals and its dipole in small fields, in PySCF (24 atoms): 937 s on 8 vCPUs (AMD EPYC).", "ωB97X-D3(BJ) single points of a neutral and its cation, with the neutral's Hartree–Fock orbitals and G0W0 levels, in PySCF (24 atoms): 131 s on 8 vCPUs (AMD EPYC)."]}